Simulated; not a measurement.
{"formula": "CeO2", "space_group": "Fm-3m", "property": "the elastic constants, and the bulk, shear and Young's moduli", "method": {"name": "small strains, starting from the crystal as relaxed in PBE", "program": "our DFT code", "run_in": "PBE", "as_run": ["Our DFT code strained the relaxed crystal, in PBE."], "in_general": "The cell is strained slightly along each independent direction, its atoms are relaxed, and the elastic constants are read from the stresses, in the ground state's own method and magnetic order. The moduli are Hill's means for a dense polycrystal at 0 K. They say how a perfect crystal gives at first, and nothing of when it yields or breaks. Our DFT code, VASP or ABINIT gives the forces and stresses, and our own scripts fit the constants to them. Outside our DFT code they also relax the atoms, and they correct VASP's stress for its cutoff."}, "notes": ["Our DFT code strained the relaxed crystal, in PBE."], "structure": {"cell": {"a": 5.464}, "sites": [["Ce", "4a", 0, 0, 0], ["O", "8c", 0.25, 0.25, 0.25]], "relaxed_in": "PBE", "starting_structure": "a measured one from the Crystallography Open Database"}, "values": {"bulk_modulus_in_GPa": 174, "shear_modulus_in_GPa": 70, "Young's_modulus_in_GPa": 186}, "notes_on_the_results": {"notes": ["Elastic constants in GPa (atoms relaxed under strains of about 1%): C₁₁ = 332, C₁₂ = 94.7, C₄₄ = 48.6.", "A polycrystal, by Hill's mean: bulk modulus 174 GPa, shear modulus 70.2 GPa, Young's modulus 186 GPa, Poisson's ratio 0.32."]}, "run_times": {"this_calculation": ["Our DFT code, PBE relaxation in a fixed cell for the elastic constants, 2 runs (3 atoms, 432 k-points): 4 s (3 steps) and 5 s (2 steps) on 4 vCPUs (Intel Xeon)."]}}